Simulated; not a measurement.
{"formula": "LiBa2Cu3O6", "space_group": "Fmmm", "property": "orbital make-up of the electronic states", "method": {"name": "r²SCAN, with Löwdin's projections of the states", "program": "our DFT code", "known_error": "In our tests on 61 crystals, our DFT code and VASP agreed within 0.05 eV on a centre and 1 point on a share nine times in ten, but another choice of orbitals often changes a share by 10 to 60% of itself, and typically moves a centre by 0.1 eV, or by 0.3 for an early metal's d and 0.7 for a metal's p."}, "notes": ["Our DFT code projects the states on free atoms' orbitals, made orthogonal by Löwdin's method, and our own script averages over energy, so counts and shares are approximate.", "A shell's centre is the mean energy of the middle 80% of its filled states, over all its element's atoms, and its marks are the means around their 10% and 90% points. Its count includes its share of the bonds, so a formally empty shell has one too.", "What a shell has below the lowest energy that is counted, as in the 2s bands of N, O and F, is left out, so its count can be short.", "Energies are from the valence-band top, and states are counted down to −12 eV, or −17 for Ba 5p. A shell may have gaps between its marks, so its centre is a mean and needn't be a level. Weight in a distant band can pull a mark far out, and the centre too.", "The shares of the highest filled and the lowest empty state are means over any states that are degenerate with them. Those within 0.3 eV can differ, since a flatter band nearby can outweigh that state.", "The rest of the states lies in shells that aren't named, such as most elements' outer s, or in no orbital, as between the atoms. Most metals' empty p shells aren't projected on, so their neighbours' counts and shares take in part of that weight.", "The empty d shell of Ba is projected on for the shares, and not for the counts.", "The d shell of Ba is wide enough to take in part of the neighbours' states, so its weight in the filled states can be too high.", "These states are calculated without spin–orbit coupling, which would split Ba 5p.", "The remaining notes are on the crystal's structure and ground state.", "r²SCAN can choose the wrong magnetic order, or give one to a crystal that really has none."], "caution": "The crystal's structure or ground state is in some doubt; see the notes after the results.", "structure": {"cell": {"a": 8.256, "b": 11.451, "c": 13.998}, "sites": [["Li", "8i", 0, 0, 0.1662], ["Ba", "8f", 0.25, 0.25, 0.25], ["Ba", "8h", 0, 0.2696, 0], ["Cu", "8g", 0.1802, 0, 0], ["Cu", "16n", 0.1565, 0, 0.347], ["O", "16m", 0, 0.114, 0.3074], ["O", "32p", 0.1902, 0.1091, 0.0954]], "relaxed_in": "r²SCAN", "starting_structure": "a measured one from the Crystallography Open Database"}, "values": {"filled_shells": {"Ba 5p": {"electrons_per_atom": 5.9, "centre_eV": -11.73, "lower_mark_eV": -12.1, "upper_mark_eV": -10.4}, "Cu 3d": {"electrons_per_atom": 9.2, "centre_eV": -3.38, "lower_mark_eV": -5.6, "upper_mark_eV": -1.4}, "O 2p": {"electrons_per_atom": 5.2, "centre_eV": -3.16, "lower_mark_eV": -5.6, "upper_mark_eV": -1.1}}, "shares_within_0.3_eV_of_the_valence_band_top_percent": {"O 2p": 59, "Cu 3d": 33, "Ba 5d": 3, "the rest": 5}, "shares_within_0.3_eV_of_the_conduction_band_bottom_percent": {"O 2p": 55, "Cu 3d": 35, "Ba 5d": 3, "the rest": 6}, "shares_of_the_highest_filled_state_percent": {"O 2p": 59, "Cu 3d": 33, "Ba 5d": 4, "the rest": 4}, "shares_of_the_lowest_empty_state_percent": {"O 2p": 51, "Cu 3d": 38, "Ba 5d": 2, "the rest": 9}}, "ground_state": {"method": "r²SCAN", "program": "our DFT code", "energy_above_hull_meV_per_atom": 0, "magnetic_order": "antiferromagnetic"}, "notes_on_the_results": {"notes": ["The highest energy at which Ba 5p holds most of the states is −11.22 eV, and the next band begins 4.80 eV above that.", "The remaining notes are on the crystal's structure and ground state.", "Without a U, the gap in r²SCAN of a compound with moments on an open d shell can be several times too narrow."]}, "run_times": {"this_property": ["Our DFT code, r²SCAN single point with density of states, 2 runs (48 atoms, 48 k-points, 320-point k-mesh for the density of states, spin-polarised): 2.9 to 3.2 min each on 16 vCPUs (AMD EPYC).", "Of these, the runs added for the analysis of the shells (methods run: r²SCAN) used 47 vCPU-minutes.", "Of these, the runs added for the analysis of the band edges (methods run: r²SCAN) used 51 vCPU-minutes.", "A calculation may also rest on runs that weren't added for it."]}}